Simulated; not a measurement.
{"formula": "TbN", "space_group": "Fm-3m", "property": "large polarons", "method": {"name": "r²SCAN, by Fröhlich's model and Feynman's solution of it, from the band masses, the Born charges and the vibrations at Γ", "program": "our DFT code", "known_error": "In our tests on six simple semiconductors and halides, the electrons' coupling lay within 20% of the value that follows from measurements in five (listed by Devreese, arXiv:cond-mat/0004497) and was half of it in CuCl (whose measured phonon we took from memory), and holes, edges of d or f bands and compounds of Pb, Bi or Po weren't tested; none of those tests used our PAW files with 4f in the core."}, "notes": ["In our runs in r²SCAN the transverse optical mode of such rare-earth nitrides was soft, and imaginary in LaN, NdN and SmN, whose measured structures are cubic. Other calculations also find cubic LaN unstable at 0 K, but stable at 500 K (Chen et al., arXiv:2104.12879). So the real mode may be much stiffer at room temperature, and any value that rests on it is doubtful.", "With 4f held in the core, the band edges are those of the other electrons, and the real crystal may have a 4f level between them.", "Masses are in electron masses, at the polar phonons' energy from each band edge, and α is the Fröhlich coupling. The model leaves out short-range forces, which can trap a carrier whatever its α.", "The remaining notes are on the crystal's structure and ground state.", "Tb is calculated as trivalent, with its 4f electrons held in the core, so their moment and levels are left out. Its PAW file is pslibrary's, regenerated with an added f projector that was set by agreement with VASP."], "caution": "Some of these results are doubtful; see the notes after them.", "structure": {"cell": {"a": 4.926}, "sites": [["Tb", "4a", 0, 0, 0], ["N", "4b", 0.5, 0.5, 0.5]], "relaxed_in": "r²SCAN", "starting_structure": "a measured one from the Crystallography Open Database"}, "values": {"electron_frohlich_coupling": 0.511, "electron_polaron_binding_meV": 32, "electron_polaron_mass_m_e": 0.19, "hole_frohlich_coupling": 0.798, "hole_polaron_binding_meV": 51, "hole_polaron_mass_m_e": 0.55, "mean_longitudinal_polar_phonon_meV": 63}, "ground_state": {"method": "r²SCAN", "program": "our DFT code", "energy_above_hull_meV_per_atom": 0, "magnetic_order_without_4f_moments": "none"}, "notes_on_the_results": {"notes": ["ε∞ is 11.90 and ε₀ is 179, and 1/ε∞ − 1/ε₀, as a mean over directions, is 0.0784. The longitudinal polar modes that screen most lie at about 63 meV.", "Electrons, at X: the conductivity mass is 0.17, and α uses ⟨√m⟩² = 0.20. Summed over the polar modes, α is 0.51, and with a mean phonon of 63 meV the length √(ħ/2mω) is 17.6 Å. The polaron is bound by 32.2 meV, and its mass is 0.19. With the band's anisotropy, the coupling is taken to add to the polaron's mass as α = 0.63 would in a round band. By direction and band, the masses run from about 0.11 to 0.85 or more, so one mass stands for them only roughly.", "Holes, at Γ: the conductivity mass is 0.47, and α uses ⟨√m⟩² = 0.48, over 3 bands. Summed over the polar modes, α is 0.80, and with a mean phonon of 63 meV the length √(ħ/2mω) is 11.3 Å. The polaron is bound by 50.5 meV, and its mass is 0.55. By direction and band, the masses run from about 0.16 to 1.1 or more, so one mass stands for them only roughly.", "With so narrow a calculated gap, ε∞ and a light band's mass can be far off, and the polarons' values with them.", "The remaining notes are on the crystal's structure and ground state.", "In r²SCAN, a gap as narrow as this crystal's is often half the real one, or less."]}, "run_times": {"this_property": ["Our DFT code, r²SCAN DFPT Γ-point phonons, permittivity and Born charges with their ground state (2 atoms, 11×11×11 k-mesh, 16×16×16 k-mesh for the field's response in a reduced basis, 22×22×22 k-mesh for the sum of the electric susceptibility): 55 s on 4 vCPUs (AMD EPYC).", "Our DFT code, r²SCAN DFPT Γ-point phonons with their ground state (2 atoms, 17×17×17 k-mesh): 29 s on 4 vCPUs (AMD EPYC).", "Our DFT code, r²SCAN single point with band energies, 2 runs (2 atoms, 9×9×9 k-mesh): 4 s (bands at 56 k-points) and 4 s (bands at 49 k-points) on 4 vCPUs (AMD EPYC).", "Together these used 6.1 vCPU-minutes."]}}